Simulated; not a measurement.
{"property": "core-level binding energies and their shifts (XPS)", "surface": "β-Si₃N₄(0001) with 6.0 OH and 6.0 NH per nm²", "species": "HfCp(NMe2)3 ((cyclopentadienyl)tris(dimethylamido)hafnium), after a reaction on the surface. It has become C11H24HfN3 (with H from the slab, bonded to the surface's O). Within the slab 1 O–H bond opened.", "structure_from": "r²SCAN+rVV10 in our DFT code relaxed it, after a search with a learned potential. That search was for the whole adsorbate and met this product on the way, so other products may lie lower, and the barrier to it wasn't calculated. In that functional it lies at -1.45 eV from the clean slab and the free adsorbate.", "series": ["Core levels of the products of the adsorption of compounds of Hf on β-Si₃N₄(0001) with 6.0 OH and 6.0 NH per nm², changing the ligands", "Core levels of the products of the adsorption of HfCp(NMe2)3 on β-Si₃N₄(0001), changing how the surface is ended"], "slab": "The slab was cut from the bulk crystal, with five atomic planes. Its lowest layers are held at the bulk's places, and their cut bonds are capped with H. Its top was annealed with the learned potential PET-MAD-S 1.6, and r²SCAN+rVV10 then chose among several forms. Here its cell has 45 Si, 63 N, 59 H, 9 O, Hf and 11 C in all, on 1.50 nm², which makes 0.67 of the added species per nm². The crystal's own narrow channels run straight through the slab, to its held back. Its lowest empty level lies at its back. The clean face is metastable, as a rearranged form of a slab of 150 atoms lies about 5.2 eV lower in r²SCAN+rVV10.", "definition": "A binding energy is the energy that takes one electron out of that atom's core shell, with the other electrons relaxed and the nuclei held, as in the main line of an X-ray photoelectron spectrum (XPS). It counts from the clean face's vacuum level, with the substrate's own lines held where they are on the clean face, as spectra are aligned in practice. A measured spectrum counts from the sample's Fermi level, and so lies several eV lower, so it's the distances between the lines here, the substrate's included, that compare with one. A shift is this line less the other, so that a positive one is a higher binding energy. Its initial-state part is the change in the depth of the shell's Kohn–Sham level without a hole, and its final-state part is the rest, which is negative where the hole is better screened. Satellites, multiplets and vibrations are left out.", "method": "Plane-wave PAW DFT in VASP 6.6.1, in r²SCAN, HSE06 and PBEsol, all on that one structure, with a cutoff of 450 eV, real-space projectors, Gaussian smearing of 0.05 eV, the Γ point, and the Coulomb kernel cut off across the vacuum. The PAW files are Si_GW, N_GW, H, O, Hf_sv_GW and C. Each energy is the difference of two self-consistent total energies, with and without the hole (ΔSCF). The hole is spherical and has no spin, and the rest of the core is frozen. The runs have no spin. The electron leaves the slab. Our own classical correction turns the thin slab, with a hole in every cell, into a thick solid with one hole. It treats the hole as a charge in a layered dielectric (after Komsa and Pasquarello, Phys. Rev. Lett. 110, 095505, 2013), whose permittivity is the slab's own answer to a field in r²SCAN. With a hole the bands' fillings are held, with few or no empty bands, so VASP's warnings of too few bands and of their order are expected. The energy is minimised until a step gains under 3 meV, or for at most 16 steps (twice, if those still gain over 30), in PBEsol from the ground state's orbitals, and then in each other functional from the last one's. That aims at the state which grows out of the ground state, though where the hole pulls an empty level down, electrons can drift into it. Charges are Bader's, from critic2, and count the hole's own. They're only a rough guide to a shift, since a hole makes its atom's basin swell, and the border between two atoms of one element moves easily. So a species' gain of Bader electrons overstates what the hole draws from the slab, most of all where its atom is bonded to the surface. A bond here is a distance within about 0.4 Å of the sum of two covalent radii.", "scale": "The calculation gives only differences, so each functional is made to match one measured line of each element, which no shift depends on: Hf 4f7/2 at 14.2 eV from the Fermi level in hafnium (as given by the X-Ray Data Booklet), with HSE06 made to match r²SCAN on HfCl4 gas instead; N 1s at 405.52 eV in NH3 gas (as given by Jana and Herbert, 2023); C 1s at 290.84 eV in CH4 gas (as given by Wang and Chong, 2025); O 1s at 539.9 eV in H2O gas (as given by Ozaki et al., 2016); Si 2p3/2 at 107.1 eV in SiH4 gas (our estimate from the 107.3 eV that Ozaki et al., 2016 give for Si 2p, which we take for the doublet's centre). ", "known_errors": "Our lab check was on OH, water and small molecules on oxides, half of them on TiO₂. r²SCAN missed 14 measured shifts between two lines of one element in one sample by 0.30 eV on average, or 11% of their mean size (HSE06 by 0.31 eV and PBEsol by 0.29 eV), and by 1.1 at most, and had the right sign in 14 of the 14 of 0.2 eV or more. It missed 4 distances between lines of unlike elements by 0.34 eV on average, or 0.16% (HSE06 by 0.26 eV and PBEsol by 0.53 eV), and by 0.5 at most. That met our own marks. It had no case like this one, with such a species on this sort of substrate, so these values' errors may be larger. A transition metal's own line in a compound is less sure: r²SCAN missed 6 measured shifts of Ti, Cr, Fe and Co between gases by 0.45 eV on average, or 18% (HSE06 by 0.30 eV). The scale of Hf is set in a metallic crystal, and carries over to other materials less well. On such scales r²SCAN's binding energies of gases were off from measurements by -0.1 to +0.1 eV for Sn, -1.2 to -0.3 eV for Ti, -1.1 to -0.3 eV for Cr, +0.3 to +0.4 eV for Fe and +0.2 to +0.9 eV for Co (at most 0.3%), and no other element was tested. A distance between such a line and another element's has that error too, and shifts between like compounds should be surer. On the molecules by which we chose the PAW files, r²SCAN's shifts differed on average from those of all-electron PySCF, whose whole core relaxes, by 0.04 eV for Hf (2%; 3 molecules; 0.25 eV in the final-state part alone), 0.04 eV for N (1%; 8 molecules; 0.02 eV in the final-state part alone), 0.05 eV for C (1%; 10 molecules; 0.03 eV in the final-state part alone), 0.03 eV for O (2%; 8 molecules; 0.05 eV in the final-state part alone) and 0.18 eV for Si (7%; 6 molecules; 0.11 eV in the final-state part alone). In tests on a few insulators and semiconductors, a line moved by 0.03 eV on average and 0.16 at most with the holes twice as far apart, at the same coverage (21 holes, in PBEsol); by 0.03 eV on average and 0.10 at most with a thicker slab (9 holes, in PBEsol); by 0.01 eV on average and 0.08 at most with a finer k-mesh (15 holes, in PBEsol); by 0.03 eV on average and 0.13 at most with a cutoff of 600 eV and exact projectors (9 holes, in r²SCAN). Between our thin slabs of one compound, the distance of the substrate's own lines from each other varies by up to about 0.4 eV (0.7 in SrTiO₃). No shift of a surface species from a free molecule was checked against measurements, and such a one also has the error of the face's vacuum level. The lines are for this coverage, and include the field of the species in the other cells. In three PBEsol tests outside metals, a quarter of the coverage moved a line by 0.14 to 0.37 eV, or 14 to 27% of the species' change to the vacuum level. A line also depends on its structure: bonds 0.02 Å shorter moved one molecule's Hf 4f by 0.22 eV.", "substrate": {"about": "Its own lines are of a hole on one atom near the clean slab's middle, which is only 4 Å under its outermost atoms, moved by their initial-state shifts to the mean of that element's atoms there.", "binding_energy_eV": {"Si 2p3/2": {"r²SCAN": 107.09, "HSE06": 107.14, "PBEsol": 106.93}, "N 1s": {"r²SCAN": 402.82, "HSE06": 402.9, "PBEsol": 402.92}}, "standard_deviation_of_those_atoms'_levels_in_r²SCAN_eV": {"Si": 0.03, "N": 0.1}, "electronic_permittivity_in_the_slab's_middle_in_r²SCAN": 4.0, "change_of_the_vacuum_level_from_the_clean_face's_in_r²SCAN_eV": -0.65}, "lines": [{"line": "Hf 4f7/2", "atom": "Hf1", "which_is": "Hf in C11H24HfN3, bonded to 3 N and 5 C, and to O of the surface", "atoms_like_it_with_itself": 1, "bond_lengths_ang": {"N": [2.03, 2.12, 2.4], "C": [2.52, 2.52, 2.52, 2.53, 2.55], "surface O": [2.22]}, "height_over_the_clean_face's_outermost_heavy_atom_ang": 2.3, "binding_energy_eV": {"r²SCAN": 21.14, "HSE06": 21.09, "PBEsol": 20.81}, "shifts": [{"from": "free HfCp(NMe2)3's Hf bonded to 3 N and 5 C", "eV": {"r²SCAN": 0.69, "HSE06": 0.7, "PBEsol": 0.64}, "initial-state_part_in_r²SCAN_eV": 1.46, "final-state_part_in_r²SCAN_eV": -0.77}], "in_r²SCAN": {"bader_charge_without_and_with_the_hole_e": [2.37, 2.34], "species'_gain_of_bader_electrons_with_the_hole": 0.14, "correction_for_the_hole's_images_already_included_eV": 2.53}}, {"line": "N 1s", "atom": "N2", "which_is": "N in C11H24HfN3, bonded to 2 C and Hf", "atoms_like_it_with_itself": 1, "bond_lengths_ang": {"C": [1.45, 1.45], "Hf": [2.12]}, "height_over_the_clean_face's_outermost_heavy_atom_ang": 4.1, "binding_energy_eV": {"r²SCAN": 402.5, "HSE06": 402.53, "PBEsol": 402.69}, "shifts": [{"from": "the substrate's own line", "eV": {"r²SCAN": -0.33, "HSE06": -0.38, "PBEsol": -0.23}, "initial-state_part_in_r²SCAN_eV": -0.7, "final-state_part_in_r²SCAN_eV": 0.37}, {"from": "free HfCp(NMe2)3's N bonded to 2 C and Hf (the mean of 3 such atoms, at 402.88 eV in r²SCAN, which lie from 402.71 to 402.98)", "eV": {"r²SCAN": -0.38, "HSE06": -0.34, "PBEsol": -0.39}, "initial-state_part_in_r²SCAN_eV": 0.36, "final-state_part_in_r²SCAN_eV": -0.74}], "in_r²SCAN": {"bader_charge_without_and_with_the_hole_e": [-1.27, -1.2], "species'_gain_of_bader_electrons_with_the_hole": 0.1, "correction_for_the_hole's_images_already_included_eV": 2.63}}, {"line": "N 1s", "atom": "N3", "which_is": "N in C11H24HfN3, bonded to 2 C and Hf", "atoms_like_it_with_itself": 1, "bond_lengths_ang": {"C": [1.45, 1.45], "Hf": [2.03]}, "height_over_the_clean_face's_outermost_heavy_atom_ang": 1.9, "binding_energy_eV": {"r²SCAN": 402.92, "HSE06": 402.93, "PBEsol": 403.09}, "shifts": [{"from": "the substrate's own line", "eV": {"r²SCAN": 0.1, "HSE06": 0.03, "PBEsol": 0.17}, "initial-state_part_in_r²SCAN_eV": -0.14, "final-state_part_in_r²SCAN_eV": 0.24}, {"from": "free HfCp(NMe2)3's N bonded to 2 C and Hf (the mean of 3 such atoms, at 402.88 eV in r²SCAN, which lie from 402.71 to 402.98)", "eV": {"r²SCAN": 0.05, "HSE06": 0.06, "PBEsol": 0.01}, "initial-state_part_in_r²SCAN_eV": 0.92, "final-state_part_in_r²SCAN_eV": -0.87}], "in_r²SCAN": {"bader_charge_without_and_with_the_hole_e": [-1.27, -1.19], "species'_gain_of_bader_electrons_with_the_hole": 0.1, "correction_for_the_hole's_images_already_included_eV": 2.46}}, {"line": "C 1s", "atom": "C4", "which_is": "C in C11H24HfN3, bonded to 3 H and N", "atoms_like_it_with_itself": 6, "bond_lengths_ang": {"H": [1.09, 1.09, 1.1], "N": [1.45]}, "height_over_the_clean_face's_outermost_heavy_atom_ang": 2.5, "binding_energy_eV": {"r²SCAN": 290.72, "HSE06": 290.72, "PBEsol": 290.68}, "shifts": [{"from": "free HfCp(NMe2)3's C bonded to 3 H and N", "eV": {"r²SCAN": -0.03, "HSE06": -0.05, "PBEsol": -0.05}, "initial-state_part_in_r²SCAN_eV": 0.76, "final-state_part_in_r²SCAN_eV": -0.79}], "in_r²SCAN": {"bader_charge_without_and_with_the_hole_e": [0.37, -0.74], "species'_gain_of_bader_electrons_with_the_hole": 0.07, "range_of_the_like_atoms'_initial-state_shifts_from_this_one_eV": [-0.33, 0.67], "correction_for_the_hole's_images_already_included_eV": 2.49}}, {"line": "N 1s", "atom": "N5", "which_is": "N in C11H24HfN3, bonded to H, 2 C and Hf", "atoms_like_it_with_itself": 1, "bond_lengths_ang": {"H": [1.02], "C": [1.48, 1.48], "Hf": [2.4]}, "height_over_the_clean_face's_outermost_heavy_atom_ang": 2.0, "binding_energy_eV": {"r²SCAN": 405.36, "HSE06": 405.43, "PBEsol": 405.39}, "shifts": [{"from": "the substrate's own line", "eV": {"r²SCAN": 2.54, "HSE06": 2.53, "PBEsol": 2.48}, "initial-state_part_in_r²SCAN_eV": 1.7, "final-state_part_in_r²SCAN_eV": 0.84}, {"from": "free HfCp(NMe2)3's N bonded to 2 C and Hf (the mean of 3 such atoms, at 402.88 eV in r²SCAN, which lie from 402.71 to 402.98)", "eV": {"r²SCAN": 2.49, "HSE06": 2.56, "PBEsol": 2.31}, "initial-state_part_in_r²SCAN_eV": 2.75, "final-state_part_in_r²SCAN_eV": -0.26}], "in_r²SCAN": {"bader_charge_without_and_with_the_hole_e": [-1.21, -1.21], "species'_gain_of_bader_electrons_with_the_hole": 0.08, "correction_for_the_hole's_images_already_included_eV": 2.46}}, {"line": "C 1s", "atom": "C6", "which_is": "C in C11H24HfN3, bonded to H, 2 C and Hf", "atoms_like_it_with_itself": 5, "bond_lengths_ang": {"H": [1.08], "C": [1.41, 1.42], "Hf": [2.52]}, "height_over_the_clean_face's_outermost_heavy_atom_ang": 2.3, "binding_energy_eV": {"r²SCAN": 289.68, "HSE06": 289.79, "PBEsol": 289.71}, "shifts": [{"from": "free HfCp(NMe2)3's C bonded to H, 2 C and Hf", "eV": {"r²SCAN": -0.25, "HSE06": -0.25, "PBEsol": -0.28}, "initial-state_part_in_r²SCAN_eV": 0.62, "final-state_part_in_r²SCAN_eV": -0.87}], "in_r²SCAN": {"bader_charge_without_and_with_the_hole_e": [-0.12, -1.27], "species'_gain_of_bader_electrons_with_the_hole": 0.08, "range_of_the_like_atoms'_initial-state_shifts_from_this_one_eV": [-0.13, 0.06], "correction_for_the_hole's_images_already_included_eV": 2.53}}, {"line": "O 1s", "atom": "O7", "which_is": "surface O bonded to Si, and to Hf of the species", "atoms_like_it_with_itself": 1, "bond_lengths_ang": {"Si": [1.6], "species Hf": [2.22]}, "height_over_the_clean_face's_outermost_heavy_atom_ang": 0.2, "binding_energy_eV": {"r²SCAN": 535.51, "HSE06": 535.47, "PBEsol": 535.6}, "in_r²SCAN": {"bader_charge_without_and_with_the_hole_e": [-1.54, -0.89], "correction_for_the_hole's_images_already_included_eV": 2.28}}], "agreement_of_the_functionals": {"shifts_whose_sign_they_agree_on": 6, "shifts_whose_sign_they_disagree_on": 0, "other_shifts_within_0.1_eV_of_zero_in_one_or_more": 3, "their_mean_span": "0.09 eV, or 12% of the shifts' mean size"}, "clean_face's_top_atoms'_binding_energies_in_r²SCAN_eV": ["O bonded to H and Si, 0.0 Å deep: 537.84", "N bonded to H and 2 Si, 1.4 Å deep: 403.61", "N bonded to 3 Si, 1.2 Å deep: 402.98", "N bonded to 3 Si, 2.8 Å deep: 403.04"], "structure": {"about": "In Å, with z along the outward normal. The atoms with lines are numbered, and the rest of the species and the slab's nearest atoms follow.", "cell_ang": [[13.158, 0.0, 0.0], [-6.579, 11.395, 0.0], [0.0, 0.0, 25.0]], "atoms": ["Hf1 0.00 0.00 0.00", "N2 0.48 -1.10 1.74", "N3 1.98 0.08 -0.46", "C4 3.13 0.74 0.12", "N5 -1.48 -1.86 -0.35", "C6 -1.71 1.85 0.00", "O7 -0.35 -0.05 -2.19", "H -1.54 -1.87 -1.37", "C -1.72 1.31 1.31", "C -0.48 1.61 1.91", "C 0.31 2.31 0.97", "C -0.46 2.47 -0.21", "H -2.52 1.81 -0.71", "H -2.55 0.80 1.77", "H -0.17 1.32 2.90", "H 1.31 2.66 1.12", "H -0.11 2.94 -1.11", "C -0.94 -3.18 0.07", "C -2.85 -1.70 0.17", "H -1.68 -3.96 -0.10", "H -0.05 -3.42 -0.50", "H -0.68 -3.13 1.12", "H -3.28 -0.76 -0.17", "H -3.49 -2.52 -0.19", "H -2.83 -1.73 1.25", "C 1.73 -1.77 2.06", "C -0.43 -1.33 2.84", "H 2.54 -1.44 1.41", "H 2.03 -1.55 3.10", "H 1.65 -2.87 1.99", "H -0.03 -0.93 3.79", "H -1.40 -0.88 2.68", "H -0.60 -2.41 3.03", "C 2.15 -1.24 -1.02", "H 3.39 1.66 -0.42", "H 2.95 1.02 1.16", "H 4.01 0.10 0.09", "H 1.28 -1.89 -0.80", "H 3.00 -1.78 -0.60", "H 2.24 -1.26 -2.12", "Si -0.78 0.72 -3.52", "H 1.82 0.42 -2.97", "H 3.78 -2.12 -3.03", "H 0.29 -2.25 -2.88", "H 3.74 0.53 -2.41", "H -2.79 1.75 -3.06", "O -2.23 -3.92 -2.42", "H -2.99 -3.34 -2.63", "N -0.14 2.35 -3.52", "O 4.47 -0.10 -2.35", "O 2.02 3.46 -2.35", "O -4.50 -0.36 -2.37", "H -3.61 0.02 -2.56", "O -2.19 3.71 -2.39", "H 2.95 -3.87 -2.41", "N 2.25 1.01 -3.69", "N -2.50 0.98 -3.66", "N -0.19 -2.53 -3.73", "O 2.03 -4.19 -2.31", "N -0.38 -0.06 -5.06", "Si -1.17 3.71 -3.67", "N 2.06 -1.44 -5.00", "N 4.09 -2.83 -3.69", "H 0.63 4.98 -3.05"]}, "run_times": ["the ground state of a slab in VASP, in PBEsol and then r²SCAN and then HSE06, with its answer to a field (188 atoms): 2,282 s on 16 vCPUs (AMD EPYC).", "a core hole of a slab in VASP, in PBEsol and then r²SCAN and then HSE06, 7 runs (188 atoms): 1,310 to 1,632 s each on 16 vCPUs (AMD EPYC, Intel Xeon)."]}